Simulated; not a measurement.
{"formula": "CdZn4Se5", "space_group": "I-4m2", "property": "piezoelectric response", "method": {"name": "r²SCAN, from the Berry phases and stresses of strained cells, the Born charges and the vibrations at Γ, at 0 K", "program": "dft", "known_error": "In our tests of r²SCAN on three crystals like wurtzite, d₃₃ was 2 to 20% from the measured one, and a soft crystal's coefficients, or those whose electrons' and atoms' parts largely cancel, can be much further off."}, "notes": ["The coefficients are the independent ones of one domain, in Voigt's notation, with x along a and y in the plane of a and b. e is for a held strain, and d for a free crystal.", "The remaining notes are on the crystal's structure and ground state.", "The gap in r²SCAN is typically 20 to 30% too narrow, by our tests."], "caution": "Some of these results are doubtful; see the notes after them.", "structure": {"cell": {"a": 4.058, "c": 28.981}, "sites": [["Cd", "2a", 0, 0, 0], ["Zn", "4e", 0, 0, 0.2019], ["Zn", "4e", 0, 0, 0.3944], ["Se", "2c", 0, 0.5, 0.25], ["Se", "4f", 0, 0.5, 0.0578], ["Se", "4f", 0, 0.5, 0.6538]], "relaxed_in": "r²SCAN", "starting_structure": "a calculated one from the Materials Project"}, "values": {"largest_longitudinal_e_C_per_m2": 0.07, "largest_longitudinal_d_pC_per_N": 1.0, "largest_shear_d_pC_per_N": 2.1, "size_of_hydrostatic_d_pC_per_N": 0.0, "largest_longitudinal_g_mV_m_per_N": 11.1, "largest_thickness_coupling_k2_percent": 0.0, "largest_shear_thickness_coupling_k2_percent": 0.2, "largest_clamped_film_e31f_C_per_m2": 0.07, "largest_harvesting_figure_GPa": 0.1, "e_C_per_m2": {"e15": -0.07, "e31": -0.03}, "d_pC_per_N": {"d15": -2.1, "d31": -0.4}, "elastic_constants_GPa": {"C11": 104, "C12": 30.4, "C13": 51.8, "C33": 85.7, "C44": 34.5, "C66": 16.0}}, "ground_state": {"method": "r²SCAN", "program": "dft", "energy_above_hull_meV_per_atom": 9, "magnetic_order": "none"}, "notes_on_the_results": {"notes": ["The longitudinal e is largest in size along (x, y, z) = (0.82, 0.00, 0.58), at −0.07 C/m². Of that, +0.80 comes from the electrons with the atoms held, and −0.87 from the atoms' shifts.", "A plate's most nearly longitudinal thickness vibration has a coupling k² of under 0.1%, however the plate is cut. A shear thickness vibration's k² is up to 0.2%, with the normal along a. Its motion is along (x, y, z) = (0.00, 0.00, 1.00), with an e of 0.07 C/m² in size and a stiffness at zero field of 34.5 GPa. The static permittivity along that normal is 9.8.", "In a film that its substrate holds in the plane, the transverse coefficient e₃₁,f, which is the charge on its faces for a stretch in the plane, is up to 0.07 C/m² in size, with the film's normal along the lattice's [110]. With that normal, e₃₁,f is −0.07 C/m² for a stretch along (x, y, z) = (0.50, −0.50, 0.71), against +0.07 for one across that. Of the −0.07, +0.69 comes from the electrons with the atoms held, and −0.76 from the atoms' shifts. The harvesting figure e₃₁,f²/ε is up to 0.1 GPa, with the normal along the lattice's [110], where the film's relative permittivity is 9.8.", "In size, the largest longitudinal d is 1.0 pC/N, along (x, y, z) = (0.82, 0.00, 0.58). The largest voltage coefficient g of a plate with electrodes on its faces, which is d over the free crystal's permittivity, both along its normal, is 11.1 mV m/N, along (x, y, z) = (0.81, 0.00, 0.58). The largest shear coefficient of any cut is 2.1 pC/N in size, with the field along a, and the shear in a plane that contains the field. The crystal isn't polar, so an equal pressure on all sides gives no polarisation.", "No total e here reaches 0.1 C/m², and two programs' values can differ by 0.02 C/m², so e and the figures that follow from it are rough.", "The remaining notes are on the crystal's structure and ground state.", "Learned potentials relaxed some other structures of this formula and put them higher, and DFT didn't calculate them, so one may still be lower."]}, "run_times": {"this_property": ["r²SCAN DFPT Γ-point phonons, permittivity and Born charges with their ground state (10 atoms, 81 k-points, 400-point k-mesh for the field's response in a reduced basis): 9.5 min on 16 vCPUs (AMD EPYC).", "r²SCAN single point with Berry-phase polarisation, 5 runs (10 atoms, 8×8×8 k-mesh): 50 to 87 s each on 16 vCPUs (AMD EPYC), summing to 5.5 min.", "Together these used 4.0 vCPU-hours."]}}